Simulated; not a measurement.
{"formula": "La5Ga4Al", "space_group": "P4/mmm", "property": "relaxed structure and formation energy", "method": {"name": "r²SCAN", "program": "dft", "known_error": "On alloys and other crystals with few anions or none in our tests, it missed measured formation enthalpies by 0.05 eV per atom and volumes by 1.5% on average. Its competing phases and elements may have used any of our builds. Put on one zero, their energies agreed within 0.13 meV per atom in nine of ten, but about one magnetic run in fifty ended in another state."}, "notes": ["A learned potential took the relaxation's first steps, and DFT finished it. No distortion of lower symmetry was looked for, except any that an order of spins or orbitals brings, so the crystal may be unstable against one.", "The hull is built from a list of measured and predicted phases of these elements, in the same method. Most of those were relaxed by a learned potential and then loosely by DFT, which in a few left the potential's cell as it was.", "The states at the Fermi level are averaged over about 0.1 eV.", "A label such as La1 counts that element's sites, in the structure's order.", "The formation energy is relative to double hcp La, α-Ga and fcc Al.", "Our list of phases has no other structure of this formula, so none was compared."], "structure": {"cell": {"a": 3.776, "c": 18.931}, "sites": [["La", "1a", 0, 0, 0], ["La", "2g", 0, 0, 0.1989], ["La", "2g", 0, 0, 0.3976], ["Ga", "2h", 0.5, 0.5, 0.0994], ["Ga", "2h", 0.5, 0.5, 0.2985], ["Al", "1d", 0.5, 0.5, 0.5]], "relaxed_in": "r²SCAN", "before_relaxation": {"source": "a calculated one from the Alexandria database", "space_group": "P4/mmm", "cell": {"a": 3.773, "c": 18.947}, "sites": [["La", "1a", 0, 0, 0], ["La", "2g", 0, 0, 0.1993], ["La", "2g", 0, 0, 0.3983], ["Ga", "2h", 0.5, 0.5, 0.0998], ["Ga", "2h", 0.5, 0.5, 0.2992], ["Al", "1d", 0.5, 0.5, 0.5]]}}, "values": {"formation_energy_eV_per_atom": -0.574, "energy_above_hull_meV_per_atom": 72, "cohesive_energy_eV_per_atom": 4.03, "band_gap_eV": 0.0, "states_at_fermi_level_per_eV_per_atom": 0.39, "unenhanced_sommerfeld_coefficient_mJ_per_K2_per_mol_of_atoms": 0.91, "density_g_per_cm3": 6.15, "volume_Å3_per_atom": 26.99, "magnetic_order": "none", "dimensions_of_bonding": 3, "is_polar": false, "nearest_neighbours_Å": {"La–Ga": 3.26, "La–Al": 3.3}, "neighbours": {"La1": "8 Ga at 3.27 Å and 6 La (2 at 3.77 and 4 at 3.78 Å)", "La2": "8 Ga at 3.27 Å and 6 La (1 at 3.76, 1 at 3.77 and 4 at 3.78 Å)", "La3": "4 Ga at 3.26 Å, 4 Al at 3.30 Å and 6 La (1 at 3.76, 4 at 3.78 and 1 at 3.88 Å)", "Ga1": "8 La at 3.27 Å [cube]", "Ga2": "8 La (4 at 3.26 and 4 at 3.27 Å) [cube]", "Al": "8 La at 3.30 Å"}, "shortest_distances_of_other_pairs_Å": {"Ga–Ga": 3.77, "Al–Al": 3.78, "Ga–Al": 3.81}, "lowest_mixture_of_other_formulas": [{"formula": "LaGa", "space_group": "Cmcm", "share_of_atoms": 0.8, "formation_energy_eV_per_atom": -0.69, "structure_is_from": "the Materials Project"}, {"formula": "LaAl", "space_group": "Cmcm", "share_of_atoms": 0.2, "formation_energy_eV_per_atom": -0.466, "structure_is_from": "the Materials Project"}], "energy_above_that_mixture_meV_per_atom": 72}, "notes_on_the_results": {"notes": ["No lower state came from starting with parallel spins."]}, "run_times": {"relaxation_and_ground_state": ["The learned potential PET-MAD, first guess at the structure, which DFT may not use (10 atoms): 17 s on 4 vCPUs (AMD EPYC).", "r²SCAN single point, 5 runs (10 atoms): from 10 s (128 k-points, light settings) to 24 s (36 k-points, spin-polarised) on 4 vCPUs, summing to 87 s.", "r²SCAN relaxation (10 atoms, 144 k-points, 5 steps): 10 s on 16 vCPUs (AMD EPYC).", "r²SCAN single point with band energies (10 atoms, 256 k-points, bands at 111 k-points): 10 s on 16 vCPUs (AMD EPYC).", "Together these used 12 vCPU-minutes."]}}